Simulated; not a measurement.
{"formula": "MgMn2Rh3", "space_group": "P4/mmm", "property": "magnetic ground state among collinear orders", "method": {"name": "r²SCAN", "program": "dft", "known_error": "On metals of V to Ni other than oxides and halides in our tests, it told rightly whether a magnet has a net moment or is an antiferromagnet in 82 of 96, made strong magnets' net moments 14% too large on average, and gave moments to 13 of 22 that have no magnetic order. Its competing phases and elements may have used any of our builds. Put on one zero, their energies agreed within 0.13 meV per atom in nine of ten, but about one magnetic run in fifty ended in another state."}, "notes": ["The moments are spins alone, and a site's is that within a sphere whose radius is about 0.4 of its atom's shortest bond.", "A label such as Rh1 counts that element's sites, in the structure's order.", "Plain r²SCAN's moments in the antiferromagnetic metals that we tested were about right where the measured ones are large, but 1 to 2 μB too high where those are about 2 μB or less. Plain r²SCAN also gives moments, small or large, to many metals that have no magnetic order.", "r²SCAN's large moments on Mn made several metals' volumes over 5% too large in our tests."], "caution": "Some of these results are doubtful; see the notes after them.", "structure": {"cell": {"a": 3.053, "c": 9.103}, "sites": [["Mg", "1a", 0, 0, 0], ["Mn", "2g", 0, 0, 0.3358], ["Rh", "1d", 0.5, 0.5, 0.5], ["Rh", "2h", 0.5, 0.5, 0.1748]], "relaxed_in": "r²SCAN", "starting_structure": "a calculated one from the Alexandria database"}, "values": {"magnetic_order": "antiferromagnetic", "kind_of_order_is_decided_in_this_method": true, "net_moment_μB_per_formula_unit": 0.0, "site_moments_μB": {"Mn": [3.75, -3.75], "Rh1": [0.45, -0.45], "Rh2": [0.22, -0.22]}, "list_of_orders": [{"order": "the ground state's order (spins opposed in none of the Mn–Mn pairs at 3.00 Å, none at 3.05 Å and all at 6.15 Å)", "energy_meV_per_magnetic_atom": -46}, {"order": "spins opposed in all of the Mn–Mn pairs at 3.00 Å, half at 3.05 Å and all at 6.15 Å", "energy_meV_per_magnetic_atom": -26}, {"order": "spins opposed in none of the Mn–Mn pairs at 3.00 Å, all at 3.05 Å and all at 6.15 Å", "energy_meV_per_magnetic_atom": -3.0}, {"order": "spins opposed in all of the Mn–Mn pairs at 3.00 Å, half at 3.05 Å and none at 6.15 Å", "energy_meV_per_magnetic_atom": -0.3}, {"order": "parallel spins", "energy_meV_per_magnetic_atom": 0}]}, "ground_state": {"method": "r²SCAN", "program": "dft", "energy_above_hull_meV_per_atom": 8}, "notes_on_the_results": {"notes": ["By their coarse meshes of k-points, the list's energies can be several meV off.", "Spins are parallel out to 5.25 Å, and opposed in 1/5 of the Mn–Mn pairs at 6.11 Å and in none at 6.80 Å. The spins form (001) layers 3.0 to 6.1 Å apart, two up and two down.", "This is the lowest state found from 13 collinear starts. The list's distances and energies, per Mn, are from rougher runs with fewer k-points, on the structure relaxed from parallel spins. With the two compared states relaxed and with the full k-points, this state lies 48 meV per Mn below parallel spins. The list leaves out further states, from +2.8 up."]}}